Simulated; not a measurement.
{"formula": "Fe2PtO", "space_group": "C2", "property": "band gap", "method": {"name": "HSE06, without phonons or spin–orbit coupling", "program": "dft", "known_error": "In our tests HSE06 left no gap in two magnets that are measured to have one of about 1 eV or more."}, "notes": ["The calculation keeps the crystal's symmetry, so it could miss a gap that needs orbitals or charges to order, or atoms to pair.", "Spin–orbit coupling, which is left out, can open a gap in a partly filled 4d or 5d shell.", "The remaining notes are on the crystal's structure and ground state.", "r²SCAN can give a metal moments that are too large, or that the real one lacks, and can choose the wrong order."], "structure": {"cell": {"a": 7.548, "b": 6.978, "c": 5.186, "beta": 127.19}, "sites": [["Fe", "4c", 0.1455, 0, 0.4584], ["Fe", "4c", 0.2275, 0.3484, 0.9194], ["Pt", "2a", 0, 0.5754, 0], ["Pt", "2b", 0, 0.6683, 0.5], ["O", "2a", 0, 0.988, 0], ["O", "2b", 0, 0.224, 0.5]], "relaxed_in": "r²SCAN", "starting_structure": "a calculated one from the Alexandria database"}, "values": {"band_gap_eV": 0.0}, "ground_state": {"method": "r²SCAN", "program": "dft", "energy_above_hull_meV_per_atom": 380, "band_gap_eV": 0.0, "band_gap_with_spin_orbit_eV": 0.0, "magnetic_order": "ferromagnetic"}, "notes_on_the_results": {"notes": ["Neither spin has a gap at the Fermi level in HSE06.", "The remaining notes are on the crystal's structure and ground state.", "The crystal's relaxation began in space group I-42d with 8 atoms in the primitive cell, and didn't keep that symmetry."]}, "run_times": {"this_property": ["HSE06 single point with band energies, 2 runs (8 atoms, 144 k-points, bands at 9 k-points, spin-polarised): 87 to 91 s each on 16 vCPUs (AMD EPYC).", "PBEsol+U single point, 2 runs (8 atoms, 3×3×3 k-mesh, spin-polarised): 8 to 11 s each on 4 vCPUs (AMD EPYC).", "PBEsol+U search for the lowest filling of the orbitals (8 atoms, 3×3×3 k-mesh, spin-polarised, light settings): 80 s on 4 vCPUs (AMD EPYC).", "Together these used 54 vCPU-minutes."]}}